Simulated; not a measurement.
{"title": "Selective deposition: binding and first reactions of Hf(NMe₂)₄ [tetrakis(dimethylamido)hafnium] on Mo(110), with half a layer of O in threefold hollows (2×1)", "notation": "A star marks what is bound to the surface. NMe₂ is dimethylamido.", "series": [{"series": "Selective deposition: Hf(NMe₂)₄ [tetrakis(dimethylamido)hafnium] on each surface", "what_changes": "the surface"}, {"series": "Selective deposition: each precursor on Mo(110), with half a layer of O in threefold hollows (2×1)", "what_changes": "the precursor"}], "method": {"slab": "The slab was cut from the bulk crystal, with 4 atomic layers. The lowest 2 are held at the bulk's places. For this record DFT relaxed all but the 32 held atoms of the slab's 72 (Mo₆₄O₈), in a periodic cell of 10.89 by 10.89 Å at 109° (1.12 nm²) that is 30 Å high.", "dft": "Plane-wave PAW DFT, with a cutoff of 540 eV (around which the plane waves fade out), a 3×3 mesh of k-points centred on Γ, Gaussian smearing of 0.2 eV and a dipole correction. Each gas is one molecule in a box, at the same cutoff. Structures were converged on r²SCAN+rVV10's own forces, to 0.03 eV/Å unless a doubt says otherwise, by our optimiser, in which a learned potential only chooses the next point. Each energy is then a single point with a search for lower electronic states, magnetic ones included. The values in optB88-vdW, rev-vdW-DF2 and RPBE are such single points on r²SCAN+rVV10's structures, and not those methods' own minima or saddles. RPBE has no dispersion term, so can put a state that dispersion binds, as it does a large adsorbed molecule, far too high.", "search_for_poses": "Poses of the whole molecule were proposed by the learned potential PET-MAD-S 1.6.0 and another learned potential, from 240 starts and by brief heating. DFT relaxed 5 of the lowest. The bound state is the lowest that stayed whole, of those and of the reactions' own starts, and a lower one may exist.", "search_for_reactions": "The sorts of reaction were chosen by rule, from the molecule's groups and the face's sites. Each was searched with the potential PET-MAD (PET-MAD-S 1.6, learned from r²SCAN without spin), with D3(BJ) added, from many docked starts at a few sites of each kind and from the lowest poses, by climbing from half-made bonds and by driving them. DFT followed the likeliest paths of the likeliest sorts, going by their tops and by how firmly their products are held. A product is its own path's, and a lower one may lie at another site. A saddle has a negative curvature in DFT, and was followed down on both sides. No barrier was searched for between the gas, the bound state and a path's own start. A lower path, or another reaction altogether, may exist.", "warnings": "The optimiser's points go through the program's interface for dynamics, which can warn of a trajectory's energy whenever the search jumps to an unrelated structure. A real change of electronic state at a given structure shows against its single point, and is then listed as a doubt.", "states": "All of these are r²SCAN+rVV10's, unless a key names another method. An atom's number is its place in the cell, and a bonded neighbour is any atom within about 1.3 times the sum of the covalent radii, which at a saddle can be a mere contact. Energies count from the surface before the step, with any arriving gas far away. An imaginary wavenumber is from DFT's curvature along a direction that the optimiser's model gave, so its size is a lower limit. Where a molecule has no bound empty level, its LUMO is a state of its box. The dipole is the whole cell's, and is positive where its positive end is on top. Positions are those of the molecule and the atoms that hold it, with the vacuum along +z."}, "known_errors": ["This method's transition states missed our check against measurements: r²SCAN+rVV10 put 18 of 19, mostly of small molecules on silicon and metals, lower against the gas than experiments do, and was off by 0.38 eV on average (76% of their mean size, or 3.7 decades in a rate at 250 °C), and rev-vdW-DF2 by 0.30 eV (59%). A second check judged r²SCAN+rVV10's mean errors by pass marks that we fixed beforehand. Its measurements are mostly of small molecules, and its desorptions mostly of weakly bound ones, near 200 K. The 55 free-energy barriers to desorption from metals were 22% off, mostly too high, which passes, but is no better than guessing one value for all (rev-vdW-DF2 was 30% off, mostly too low, and misses). Without Au and Ag r²SCAN+rVV10's error is 32%, which would miss. The 31 on bare oxides and graphite were 18% off, which passes (rev-vdW-DF2 was 29% off, and misses). The 20 prefactors of desorption were 1.5 decades off, mostly too high, which only just passes, but is no better than guessing one value for all. The 16 free-energy barriers to a first reaction on metals were 26% off, mostly too low, which misses (rev-vdW-DF2 was 26% off, mostly too low, and misses). The 14 free-energy barriers to a layer's decomposition on metals were 51% off, mostly too high, which misses, and is no better than guessing one value for all (rev-vdW-DF2 was 50% off, and misses). The worst was four times too high, in a perfect layer that left its fragments no free site, and 3 more layers gave no value. The 10 chances that a precursor reacts at a collision were 4.2 decades off, too high in 8, which misses, and is no better than guessing one value for all (rev-vdW-DF2 was 4.0 decades off, too high in 8, and misses). About half of those references are our estimates from the dose that saturates a face, whereas the calculation is for its best site. The 12 chances that H₂ or CH₄ reacts at a collision with a metal were 1.6 decades off, too high in 12, which passes (rev-vdW-DF2 was 1.0 decades off, too high in 10, and passes). The 43 full layers' densities were 27% off, which misses. On metals the outcome was right for 42 of 43 molecules that react on heating, and 18 of 27 that leave whole, which misses. Another 5 of its slowest cases hadn't ended. No rate was checked for a precursor of Mo, Ru or Hf, on a native oxide, or for any precursor on a layer.", "In r²SCAN+rVV10, 39 bound states moved by 0.02 eV on average (1% of the binding), and by 0.2 eV at most. The tops of 34 fastest reactions moved by 0.11 eV (11% of the barrier): four were lower by 0.1 to 0.5 eV, and three were higher, the worst by 0.8 and 1.2 eV. Once a slower reaction's top fell by 0.5 eV, which made it the fastest. Both searches share their potentials and their rules for sites, so they can miss the same path.", "Outside the rates, energies are electronic ones, extrapolated to no smearing, with no zero-point, thermal or entropy terms and no spin–orbit coupling. They hold for this slab and coverage, and the slab's size wasn't varied for this case.", "The face is one ideal slab, without steps, defects or impurities other than any that its description names, and it carries one such molecule in each cell.", "These are calculated steps on ideal slabs, and no forecast of whether or where a film grows, even where the methods agree. A rule that we built on such steps called 22 of 50 published cases of selective deposition rightly (44%), where always saying “no selectivity” gets 25."], "doubts": ["The pattern of O is borrowed from W(110).", "Some of these results are doubtful; see the notes after them."], "binding": {"value": {"quantity": "adsorption energy, which is negative where it binds. With its sign turned it's the barrier to desorption, if none lies in the way of adsorption", "eV": {"r²SCAN+rVV10": -3.36, "optB88-vdW": -3.05, "rev-vdW-DF2": -2.77, "RPBE": 0.66}, "agreement": "The slab's 3 methods with dispersion agree on the sign, and span 0.59 eV, or 18% of r²SCAN+rVV10's value. RPBE, without dispersion, has the opposite sign to r²SCAN+rVV10."}, "relaxed_poses_above_the_lowest_in_r²SCAN+rVV10_eV": "0.00, 0.00, 0.36 (it reacted), 0.46, 0.62. These are the relaxations' own energies, before any search for a lower magnetic state.", "held_by": "2 bonds between its Hf and the face's O, 2 bonds between its Hf and the face's Mo and 3 bonds between its N and the face's Mo", "shortest_distances_Å": {"its Hf to the face's O": 2.19, "its Hf to the face's Mo": 3.1, "its N to the face's Mo": 2.3}, "its_most_stretched_bond": "Hf–N, by 20%", "states": {"the surface alone": {"bonded_neighbours_Å": {"O65": "Mo49 2.02, Mo54 2.04, Mo53 2.05", "O68": "Mo52 2.02, Mo53 2.04, Mo56 2.05"}, "bader_charges_e": {"O65": -1.09, "O68": -1.09}, "work_function_eV": 5.17, "dipole_e_Å": -0.25}, "the free molecule": {"bonded_neighbours_Å": {"Hf73": "N75 2.03, N93 2.03, N102 2.04, N84 2.04"}, "bader_charges_e": {"Hf73": 2.4}, "homo_lumo_gap_eV": {"r²SCAN+rVV10": 4.44}}, "the bound molecule": {"bonded_neighbours_Å": {"O65": "Mo54 2.05, Mo53 2.06, Mo49 2.22, Hf73 2.19", "O68": "Mo52 2.09, Mo56 2.11, Mo53 2.16, Hf73 2.23", "Hf73": "N75 2.05, N84 2.05, N93 2.25, N102 2.45, O65 2.19, O68 2.23, Mo53 3.10, Mo49 3.44"}, "bader_charges_e": {"O65": -1.23, "O68": -1.23, "Hf73": 2.52, "sum over the atoms from the gas": 0.29}, "work_function_eV": 3.73, "dipole_e_Å": 0.64}}, "vibrations": {"method": "r²SCAN+rVV10, harmonic, with imaginary wavenumbers written as negative", "moving_atoms": "C8H24HfN4O4", "zero_point_energy_less_the_reactants_eV": 0.17, "wavenumbers_per_cm": [3104, 3102, 3087, 3084, 3081, 3076, 3075, 3062, 3037, 3025, 3021, 3017, 2987, 2981, 2969, 2966, 2965, 2965, 2962, 2940, 2937, 2933, 2931, 2929, 1508, 1506, 1505, 1496, 1495, 1488, 1486, 1485, 1482, 1480, 1474, 1472, 1468, 1458, 1454, 1453, 1452, 1444, 1443, 1432, 1426, 1424, 1420, 1411, 1265, 1264, 1222, 1205, 1158, 1152, 1150, 1147, 1141, 1136, 1112, 1110, 1105, 1096, 1095, 1092, 1072, 1070, 1030, 1016, 975, 960, 897, 870, 597, 546, 545, 530, 520, 512, 481, 477, 469, 436, 433, 409, 405, 403, 392, 384, 380, 370, 365, 360, 354, 338, 334, 316, 304, 297, 288, 279, 267, 259, 250, 246, 239, 227, 220, 210, 195, 193, 180, 170, 155, 128, 127, 110, 106, 100, 84, 75, 63, 50, 31]}, "positions_Å": "Mo49 3.46 5.10 12.88; Mo52 4.39 2.63 12.59; Mo53 6.42 5.16 12.72; Mo54 5.46 7.69 12.65; Mo56 7.23 2.53 12.68; Mo57 8.93 5.16 12.76; O65 5.10 6.14 13.95; O68 5.79 3.47 13.90; Hf73 5.47 4.82 15.65; C74 4.83 6.03 18.46; N75 5.26 6.26 17.09; C76 5.32 7.69 16.84; H77 5.58 6.38 19.19; H78 3.90 6.59 18.67; H79 4.63 4.98 18.64; H80 4.36 8.17 17.09; H81 5.52 7.91 15.79; H82 6.09 8.18 17.45; C83 5.40 1.81 16.56; N84 5.73 3.19 16.87; C85 6.45 3.24 18.13; H86 4.70 1.39 17.30; H87 4.95 1.71 15.58; H88 6.30 1.18 16.56; H89 6.77 4.26 18.37; H90 7.35 2.61 18.08; H91 5.84 2.87 18.96; C92 2.58 5.91 15.72; N93 3.28 4.74 15.14; C94 2.65 3.54 15.74; H95 2.64 5.88 16.81; H96 1.52 5.91 15.44; H97 3.04 6.84 15.38; H98 2.87 3.51 16.81; H99 1.57 3.55 15.60; H100 3.04 2.63 15.28; C101 8.05 6.57 15.46; N102 7.73 5.28 14.81; C103 8.47 4.23 15.57; H104 7.50 7.39 14.98; H105 7.74 6.55 16.52; H106 9.12 6.78 15.41; H107 8.16 3.23 15.27; H108 9.55 4.33 15.43; H109 8.27 4.35 16.65"}, "reactions": [{"sort": "a reaction in which its Hf–N bond parts", "equation": "Hf(NMe₂)₄ → HfC₆H₁₈N₃* + C₂H₆N*", "reacting_bonds": {"where_the_path's_search_began": "as in a pose that reacted while it was relaxed", "bonds_to_break": ["Hf73–N102"], "pairs_that_the_search_drew_together": ["N102–Mo57", "Hf73–O68"]}, "outcome": "No barrier was found along this path. DFT followed it downhill to the reacted state. It starts 0.03 eV above the reactants apart, with the gas's nearest atom 3.2 Å from one of the surface's. The product has a lower form, which a learned potential found and DFT relaxed, and the way to it wasn't calculated. The reaction energy is that form's.", "values": [{"quantity": "reaction energy with all the products on the surface, from the reactants apart", "eV": {"r²SCAN+rVV10": -3.51, "optB88-vdW": -3.15, "rev-vdW-DF2": -2.93, "RPBE": 0.55}, "agreement": "The slab's 3 methods with dispersion agree on the sign, and span 0.58 eV, or 17% of r²SCAN+rVV10's value. RPBE, without dispersion, has the opposite sign to r²SCAN+rVV10."}], "states": [{"state": "the path's start", "is": "no minimum, but the point from which DFT's free relaxation began, as the potential's search placed it", "energy_eV": 0.03, "lengths_Å": {"Hf73–N102": 2.06, "N102–Mo57": 4.9, "Hf73–O68": 4.15}}, {"state": "the path's end", "is": "a minimum", "energy_eV": -3.0, "lengths_Å": {"Hf73–N102": 3.1, "N102–Mo57": 2.15, "Hf73–O68": 2.12}, "bonded_neighbours_Å": {"Mo57": "O69 2.08, N102 2.15, 10 Mo at 2.55 to 3.22", "O68": "Hf73 2.12, Mo52 2.13, Mo56 2.13, Mo53 2.17", "Hf73": "N84 2.05, N75 2.06, N93 2.19, O68 2.12, O65 2.25, C74 2.82, Mo53 3.25, Mo49 3.29, Mo52 3.61", "N102": "C101 1.46, C103 1.47, Mo57 2.15, Mo53 2.24"}, "bader_charges_e": {"Mo57": 0.64, "O68": -1.25, "Hf73": 2.48, "N102": -1.17, "sum over the atoms from the gas": 0.29}, "work_function_eV": 3.46, "dipole_e_Å": 0.81, "other_bonds_since_the_reactants": "Mo49–Hf73, Mo49–N93, Mo52–Hf73, Mo53–Hf73, Mo53–N102, Mo58–H106 and O65–Hf73 formed"}, {"state": "the settled product", "bonded_neighbours_Å": {"Mo57": "O69 2.08, N102 2.14, 10 Mo at 2.55 to 3.22", "O68": "Mo52 2.11, Mo56 2.13, Mo53 2.18, Hf73 2.14", "Hf73": "N84 2.05, N75 2.05, N93 2.18, O68 2.14, O65 2.18, Mo49 3.13, Mo53 3.22, Mo52 3.45", "N102": "C101 1.47, C103 1.47, Mo57 2.14, Mo53 2.25"}, "bader_charges_e": {"Mo57": 0.66, "O68": -1.24, "Hf73": 2.46, "N102": -1.16}, "work_function_eV": 3.74, "dipole_e_Å": 0.63}], "positions_Å": {"the settled product": "Mo49 3.44 5.15 12.79; Mo52 4.41 2.70 12.64; Mo53 6.44 5.13 12.82; Mo56 7.23 2.52 12.69; Mo57 8.99 5.15 12.74; O68 5.83 3.42 14.01; Hf73 4.82 4.53 15.53; C74 5.28 7.21 17.08; N75 5.40 5.76 17.07; C76 6.02 5.32 18.31; H77 4.53 7.55 17.82; H78 6.23 7.69 17.37; H79 5.00 7.61 16.11; H80 5.43 5.63 19.19; H81 7.02 5.76 18.43; H82 6.13 4.24 18.33; C83 4.79 1.46 16.34; N84 4.54 2.85 16.68; C85 3.88 2.92 17.97; H86 3.85 0.91 16.19; H87 5.39 1.38 15.44; H88 5.33 0.96 17.15; H89 2.91 2.39 17.95; H90 3.70 3.95 18.28; H91 4.49 2.44 18.75; C92 2.46 6.53 15.62; N93 2.77 5.17 15.15; C94 1.83 4.28 15.87; H95 3.15 7.27 15.22; H96 2.53 6.58 16.72; H97 1.43 6.80 15.35; H98 1.97 3.24 15.59; H99 2.00 4.38 16.95; H100 0.80 4.56 15.67; C101 7.97 6.54 15.30; N102 7.87 5.29 14.55; C103 8.23 4.22 15.49; H104 7.47 6.43 16.27; H105 9.01 6.83 15.45; H106 7.44 7.37 14.80; H107 7.60 4.26 16.39; H108 8.12 3.22 15.05; H109 9.27 4.33 15.81"}}, {"sort": "scission of one of its C–H bonds on the face's metal atoms", "equation": "Hf(NMe₂)₄ → C₈H₂₃HfN₄* + H*, by C–H scission, on the face's metal atoms", "reacting_bonds": {"where_the_path's_search_began": "at a C bonded to three H and one N, with the molecule's H brought to a Mo atom bonded to ten Mo and two O, and its C to a Mo atom bonded to ten Mo and one O", "bonds_to_break": ["C103–H107"], "pairs_that_the_search_drew_together": ["H107–Mo56", "C103–Mo57"]}, "outcome": "One saddle was found on the path. The product has a lower form, which a learned potential found and DFT relaxed, and the way to it wasn't calculated. The reaction energy is that form's.", "doubts": ["Some of these results are doubtful; see the notes after them."], "values": [{"quantity": "barrier, from the bound molecule to the highest saddle", "eV": {"r²SCAN+rVV10": 0.81, "optB88-vdW": 0.82, "rev-vdW-DF2": 0.74, "RPBE": 0.77}, "agreement": "The slab's 3 methods with dispersion span 0.08 eV, or 10% of r²SCAN+rVV10's value."}, {"quantity": "energy of the highest saddle, from the reactants apart", "eV": {"r²SCAN+rVV10": -2.55, "optB88-vdW": -2.23, "rev-vdW-DF2": -2.02, "RPBE": 1.42}, "agreement": "The slab's 3 methods with dispersion agree on the sign, and span 0.53 eV, or 21% of r²SCAN+rVV10's value. RPBE, without dispersion, has the opposite sign to r²SCAN+rVV10."}, {"quantity": "reaction energy with all the products on the surface, from the reactants apart", "eV": {"r²SCAN+rVV10": -2.87, "optB88-vdW": -2.73, "rev-vdW-DF2": -2.42, "RPBE": 0.66}, "agreement": "The slab's 3 methods with dispersion agree on the sign, and span 0.45 eV, or 16% of r²SCAN+rVV10's value. RPBE, without dispersion, has the opposite sign to r²SCAN+rVV10."}], "notes": ["In the potential, 1 of the 26 paths that were found reached the product with no saddle."], "states": [{"state": "the saddle", "is": "a saddle", "energy_eV": -2.55, "lengths_Å": {"C103–H107": 1.63, "H107–Mo56": 2.14, "C103–Mo57": 2.37}, "imaginary_wavenumber_per_cm": 682, "bonded_neighbours_Å": {"Mo56": "O67 2.05, O68 2.11, H107 2.14, 10 Mo at 2.66 to 3.17", "Mo57": "H107 1.86, O69 2.15, C103 2.37, N102 2.39, 10 Mo at 2.52 to 3.40", "C103": "H108 1.09, H109 1.09, N102 1.40, Mo57 2.37", "H107": "Mo57 1.86, Mo60 1.95, Mo56 2.14"}, "bader_charges_e": {"Mo56": 0.65, "Mo57": 0.7, "C103": 0.26, "H107": -0.27, "sum over the atoms from the gas": 0.08}, "work_function_eV": 3.75, "dipole_e_Å": 0.63, "other_bonds_since_the_reactants": "Mo49–Hf73, Mo49–N93, Mo53–Hf73, Mo57–N102, Mo60–H107, O65–Hf73 and O68–Hf73 formed"}, {"state": "the settled product", "bonded_neighbours_Å": {"Mo56": "H107 2.00, O67 2.07, O68 2.09, 10 Mo at 2.64 to 3.21", "Mo57": "O69 2.08, H107 2.08, 10 Mo at 2.58 to 3.22", "C103": "H109 1.09, H108 1.09, N102 1.28", "H107": "Mo60 1.86, Mo56 2.00, Mo57 2.08"}, "bader_charges_e": {"Mo56": 0.69, "Mo57": 0.45, "C103": 0.73, "H107": -0.45}, "work_function_eV": 3.51, "dipole_e_Å": 0.78}], "notes_on_the_results": {"doubts": ["By the path's start, Mo49–Hf73, Mo53–Hf73, Mo53–N102, Mo57–N102, O65–Hf73 and O68–Hf73 formed, and Hf73–N102 parted too. The energies include that.", "Another proposed path, which might be lower, came to nothing in DFT. It reacted in another way first.", "In the saddle the molecule comes within 3.0 Å of its periodic image, so the values are those of a crowded layer."]}}, {"sort": "scission of one of its C–H bonds at the face's O", "equation": "Hf(NMe₂)₄ → C₈H₂₃HfN₄* + H*, by C–H scission, with the H going to the face's O", "reacting_bonds": {"where_the_path's_search_began": "at a C bonded to three H and one N, with the molecule's H brought to an O atom bonded to three Mo, and its C to a Mo atom bonded to ten Mo and one O", "bonds_to_form": ["H88–O66"], "bonds_to_break": ["C83–H88"], "pairs_that_the_search_drew_together": ["C83–Mo51"]}, "outcome": "One saddle was found on the path.", "doubts": ["Some of these results are doubtful; see the notes after them."], "values": [{"quantity": "barrier, from the bound molecule to the highest saddle", "eV": {"r²SCAN+rVV10": 1.38, "optB88-vdW": 1.4, "rev-vdW-DF2": 1.31, "RPBE": 1.35}, "agreement": "The slab's 3 methods with dispersion span 0.09 eV, or 7% of r²SCAN+rVV10's value."}, {"quantity": "energy of the highest saddle, from the reactants apart", "eV": {"r²SCAN+rVV10": -1.98, "optB88-vdW": -1.65, "rev-vdW-DF2": -1.46, "RPBE": 2.01}, "agreement": "The slab's 3 methods with dispersion agree on the sign, and span 0.52 eV, or 26% of r²SCAN+rVV10's value. RPBE, without dispersion, has the opposite sign to r²SCAN+rVV10."}, {"quantity": "reaction energy with all the products on the surface, from the reactants apart", "eV": {"r²SCAN+rVV10": -2.54, "optB88-vdW": -2.15, "rev-vdW-DF2": -1.94, "RPBE": 1.57}, "agreement": "The slab's 3 methods with dispersion agree on the sign, and span 0.60 eV, or 24% of r²SCAN+rVV10's value. RPBE, without dispersion, has the opposite sign to r²SCAN+rVV10."}], "states": [{"state": "the saddle", "is": "a saddle", "energy_eV": -1.98, "lengths_Å": {"H88–O66": 1.2, "C83–H88": 1.54, "C83–Mo51": 2.35}, "angles_deg": {"C83–H88–O66": 170}, "imaginary_wavenumber_per_cm": 1364, "bonded_neighbours_Å": {"Mo51": "O67 2.17, N84 2.23, C83 2.35, 10 Mo at 2.51 to 3.32", "O66": "H88 1.20, Mo55 2.14, Mo50 2.15, Mo54 2.15", "C83": "H87 1.09, H86 1.10, N84 1.46, Mo51 2.35", "H88": "O66 1.20"}, "bader_charges_e": {"Mo51": 0.65, "O66": -1.19, "C83": -0.01, "H88": 0.45, "sum over the atoms from the gas": 0.47}, "work_function_eV": 3.73, "dipole_e_Å": 0.64, "other_bonds_since_the_reactants": "Mo51–N84, Mo59–Hf73, Mo59–N93, Mo63–Hf73, Mo63–N84, O70–Hf73 and O71–Hf73 formed"}, {"state": "the path's end", "is": "a minimum", "energy_eV": -2.54, "lengths_Å": {"H88–O66": 0.96, "C83–H88": 2.93, "C83–Mo51": 2.28}, "bonded_neighbours_Å": {"Mo51": "O67 2.15, N84 2.24, C83 2.28, 10 Mo at 2.53 to 3.26", "O66": "H88 0.96, Mo54 2.08, Mo50 2.19, Mo55 2.20", "C83": "H86 1.09, H87 1.09, N84 1.45, Mo51 2.28", "H88": "O66 0.96"}, "bader_charges_e": {"Mo51": 0.66, "O66": -1.23, "C83": 0.01, "H88": 0.6, "sum over the atoms from the gas": 0.6}, "work_function_eV": 3.55, "dipole_e_Å": 0.75, "other_bonds_since_the_reactants": "Mo51–N84, Mo59–Hf73, Mo59–N93, Mo63–Hf73, Mo63–N84, O70–Hf73 and O71–Hf73 formed"}], "notes_on_the_results": {"doubts": ["By the path's start, Mo51–N84, Mo59–Hf73, Mo63–Hf73, Mo63–N84, O70–Hf73 and O71–Hf73 formed, and Hf73–N84 parted too. The energies include that.", "In the saddle the molecule comes within 2.9 Å of its periodic image, so the values are those of a crowded layer."]}}], "other_sorts_that_were_searched": [{"sort": "scission of its Hf–NMe₂ bond", "equation": "Hf(NMe₂)₄ → Hf(NMe₂)₃* + NMe₂*", "outcome": "DFT followed it, but its top, its product or its rate was unsound, so its values are left out. As calculated it wasn't clearly faster than those that are given, though it might be."}], "rates": {"about": "Rates are by transition-state theory, from each named method's energies on r²SCAN+rVV10's structures, with a value for each temperature. The spread is the range of the methods' logarithms. rev-vdW-DF2 and optB88-vdW are close kin, so their agreement shows little. Gases are ideal, with their translation, rigid rotation, symmetry number and spin. Calculated vibrations are r²SCAN+rVV10's harmonic ones, of the whole molecule and of the surface's light atoms that it engages. A small imaginary one counts as real, and any under 50 cm⁻¹ is raised to that. Estimated vibrations come from a rule of ours, which turns a gas's rigid motions into soft vibrations and is fitted to calculated ones, so their prefactors are only typical ones. On 919 calculated states, most of them outside that fit, it misses the free energy's thermal part by 12% on average (about 13-fold in a rate at 280 °C), and by far more with bulky ligands, so it's shifted to match a like calculated state where there is one. Every site is taken to cover 0.2 nm², to match the calculated one, to ignore its neighbours and to trap each molecule that strikes it while it's empty. Desorption follows from that by detailed balance. “At once” marks a constant over kT/h, about 10¹³ s⁻¹, where this theory fails and no spread is given. A reaction's rate is how fast an unreacted site is converted for good, if that were its only reaction. A product can fall back until its by-product leaves, or until a further step uses it up, which is assumed to take a second. Only the time that a site spends unreacted is counted, so a rate can exceed that step's. A reaction with no barrier, whose product lies below the bound molecule, is taken straight from the gas, with no wait as that molecule, so its rate is an upper limit. An H atom that splits off an arriving molecule on a metal is assumed not to return. The rate includes the wait for a molecule, so it can't exceed the collisions, and methods that all reach that limit may still differ on the barrier. Tunnelling, other conformers and a weakly bound molecule's free gliding are left out, so the spread isn't the whole error. These are single steps on an ideal face, and not rates of growth.", "celsius": [150, 250, 350, 450], "gas_pressure_Pa": 10, "log10_collisions_with_a_site_per_second": [4.1, 4.1, 4.0, 4.0], "the_whole_molecule": {"vibrations": "calculated", "entropy_of_adsorption_J_per_mol_K_at_250_C_and_1_bar": -307, "desorption": {"log10_prefactor_per_second_at_250_C": 23.9, "arrhenius_activation_energy_eV_at_250_C": {"r²SCAN+rVV10": 3.22, "rev-vdW-DF2": 2.62, "optB88-vdW": 2.9}, "log10_rate_constant_per_second": {"r²SCAN+rVV10": [-14.4, -7.1, -2.1, 1.4], "rev-vdW-DF2": [-7.3, -1.4, 2.7, 5.6], "optB88-vdW": [-10.7, -4.0, 0.4, 3.6], "spread": [7.1, 5.7, 4.8, 4.2]}}, "log10_share_of_sites_taken_if_it_did_not_react": {"r²SCAN+rVV10": [0.0, 0.0, 0.0, 0.0], "rev-vdW-DF2": [0.0, 0.0, 0.0, -1.6], "optB88-vdW": [0.0, 0.0, 0.0, -0.2], "spread": [0.0, 0.0, 0.0, 1.6]}}, "reactions": [{"equation": "Hf(NMe₂)₄ → HfC₆H₁₈N₃* + C₂H₆N*", "note": "No barrier was found on the path to its product. By r²SCAN+rVV10 at 450 °C its product mostly falls back, so its rate rests on the assumed further step, and would be higher if that is quicker.", "vibrations": "calculated", "log10_rate_of_first_reaching_its_product_per_site_per_second": {"r²SCAN+rVV10": [4.1, 4.1, 4.0, 4.0], "rev-vdW-DF2": [4.1, 4.1, 4.0, 4.0], "optB88-vdW": [4.1, 4.1, 4.0, 4.0], "spread": [0.0, 0.0, 0.0, 0.0]}, "log10_rate_per_site_per_second_if_it_were_the_only_reaction": {"r²SCAN+rVV10": [4.1, 4.1, 4.0, 3.0], "rev-vdW-DF2": [4.1, 4.1, 2.1, -1.0], "optB88-vdW": [4.1, 4.1, 3.6, 0.5], "spread": [0.0, 0.0, 1.9, 4.0]}}, {"equation": "Hf(NMe₂)₄ → C₈H₂₃HfN₄* + H*, by C–H scission, on the face's metal atoms", "note": "By r²SCAN+rVV10 at 150 °C its H could return within a second, so its rate holds only if that H is carried off.", "vibrations": "calculated and estimated", "over_its_transition_state_from_the_bound_molecule": {"log10_prefactor_per_second_at_250_C": 12.6, "arrhenius_activation_energy_eV_at_250_C": {"r²SCAN+rVV10": 0.82, "rev-vdW-DF2": 0.75, "optB88-vdW": 0.82}, "log10_rate_constant_per_second": {"r²SCAN+rVV10": [2.9, 4.7, 6.0, 6.9], "rev-vdW-DF2": [3.7, 5.4, 6.6, 7.4], "optB88-vdW": [2.8, 4.7, 6.0, 6.9], "spread": [0.9, 0.7, 0.6, 0.5]}}, "log10_reverse_rate_constant_per_second": {"r²SCAN+rVV10": [8.8, 9.6, 10.2, 10.6], "rev-vdW-DF2": [8.0, 8.9, 9.6, 10.1], "optB88-vdW": [6.8, 8.0, 8.8, 9.4], "spread": [2.0, 1.6, 1.4, 1.2]}, "log10_chance_that_a_colliding_molecule_reacts_before_it_leaves": {"r²SCAN+rVV10": [0.0, 0.0, 0.0, 0.0], "rev-vdW-DF2": [0.0, 0.0, 0.0, 0.0], "optB88-vdW": [0.0, 0.0, 0.0, 0.0], "spread": [0.0, 0.0, 0.0, 0.0]}, "log10_rate_per_site_per_second_if_it_were_the_only_reaction": {"r²SCAN+rVV10": [2.9, 4.0, 4.0, 4.0], "rev-vdW-DF2": [3.6, 4.1, 4.0, 4.0], "optB88-vdW": [2.8, 4.0, 4.0, 4.0], "spread": [0.8, 0.1, 0.0, 0.0]}}, {"equation": "Hf(NMe₂)₄ → C₈H₂₃HfN₄* + H*, by C–H scission, with the H going to the face's O", "note": "By r²SCAN+rVV10 at 150 °C its product mostly falls back, so its rate rests on the assumed further step, and would be higher if that is quicker.", "vibrations": "calculated and estimated", "over_its_transition_state_from_the_bound_molecule": {"log10_prefactor_per_second_at_250_C": 12.6, "log10_rate_constant_per_second": {"r²SCAN+rVV10": [-3.9, -0.7, 1.4, 3.0], "rev-vdW-DF2": [-3.0, 0.0, 2.0, 3.5], "optB88-vdW": [-4.1, -0.9, 1.3, 2.9], "spread": [1.1, 0.9, 0.7, 0.6]}}, "log10_rate_per_site_per_second_if_it_were_the_only_reaction": {"r²SCAN+rVV10": [-10.4, -8.5, -7.2, -6.3], "rev-vdW-DF2": [-10.5, -8.6, -7.3, -7.9], "optB88-vdW": [-11.3, -9.2, -7.8, -7.0], "spread": [0.9, 0.7, 0.6, 1.6]}}]}, "notes_on_the_results": {"doubts": ["The bound molecule has a bond far longer than in the gas (Hf–N, by 20%), so it's only loosely called whole."]}, "run_times": ["placing of the adsorbate's starts, by geometry alone: 6 s on 4 vCPUs (Intel Xeon).", "relaxations with a learned potential, and not DFT, 2 runs (109 atoms): 4 to 54 s each on one shared H100.", "anneals by molecular dynamics, and relaxations with a learned potential, and not DFT, 6 runs (109 atoms): 16 to 69 s each on one shared H100.", "search for poses with the learned potential PET-MAD-S 1.6.0 and D3 (109 atoms): 1,255 s on 16 vCPUs (Intel Xeon).", "r²SCAN+rVV10 relaxation, with the learned potential PET-MAD choosing the steps, 15 runs (72 to 109 atoms): 140 to 1,149 s each on 16 vCPUs (AMD EPYC, Intel Xeon).", "r²SCAN+rVV10 single point, with a search for lower electronic states, 23 runs (72 to 109 atoms): 674 to 6,640 s each on 16 vCPUs (AMD EPYC, Intel Xeon).", "r²SCAN+rVV10 relaxation of a molecule in the DFT code, with the learned potential PET-MAD choosing the steps (37 atoms): 101 s on 16 vCPUs (AMD EPYC).", "r²SCAN+rVV10 single point of a molecule in the DFT code, with a search for lower electronic states (37 atoms): 54 s on 16 vCPUs (AMD EPYC).", "search for the step's paths with the learned potential PET-MAD and D3(BJ), 3 runs (109 atoms): 2,312 to 4,231 s each on 16 vCPUs (AMD EPYC, Intel Xeon).", "r²SCAN+rVV10 search for saddles and their ends in the DFT code, with the learned potential PET-MAD choosing the steps, 4 runs (109 atoms): 890 to 7,639 s each on 32 vCPUs (AMD EPYC, Intel Xeon).", "rev-vdW-DF2 single point, with a search for lower electronic states, 9 runs (72 to 109 atoms): 422 to 824 s each on 16 vCPUs (AMD EPYC, Intel Xeon).", "optB88-vdW single point, with a search for lower electronic states, 9 runs (72 to 109 atoms): 406 to 1,323 s each on 16 vCPUs (AMD EPYC, Intel Xeon).", "RPBE single point, with a search for lower electronic states, 9 runs (72 to 109 atoms): 399 to 930 s each on 16 vCPUs (AMD EPYC, Intel Xeon).", "rev-vdW-DF2 single point of a molecule in the DFT code, with a search for lower electronic states (37 atoms): 31 s on 16 vCPUs (AMD EPYC).", "optB88-vdW single point of a molecule in the DFT code, with a search for lower electronic states (37 atoms): 23 s on 16 vCPUs (AMD EPYC).", "RPBE single point of a molecule in the DFT code, with a search for lower electronic states (37 atoms): 22 s on 16 vCPUs (AMD EPYC).", "rev-vdW-DF2 single points on 3 structures in the DFT code, with a search for lower electronic states, 2 runs (109 atoms): 2,366 to 3,806 s each on 16 vCPUs (AMD EPYC, Intel Xeon).", "optB88-vdW single points on 3 structures in the DFT code, with a search for lower electronic states, 2 runs (109 atoms): 1,379 to 2,640 s each on 16 vCPUs (AMD EPYC).", "RPBE single points on 3 structures in the DFT code, with a search for lower electronic states, 2 runs (109 atoms): 1,504 to 1,602 s each on 16 vCPUs (AMD EPYC).", "r²SCAN+rVV10 search for saddles and their ends in the DFT code, with the learned potential PET-MAD choosing the steps, 2 runs (109 atoms): 2,871 to 5,166 s each on 16 vCPUs (AMD EPYC).", "r²SCAN+rVV10 force constants by finite differences in the DFT code, 9 runs (37 to 109 atoms): 1,843 to 12,940 s each on 16 vCPUs (AMD EPYC, Intel Xeon)."]}